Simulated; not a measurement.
{"material": "amorphous SiO₂/largely crystalline HfO₂ with an oxide layer of 75% Sm and 25% Zr", "family": "dipole layers between amorphous silica and largely crystalline hafnia", "design": {"dopant": "Zr", "codopant": "Sm", "share": 75}, "added_cations_1e14_per_cm2": {"Sm": 5.44, "Zr": 1.81}, "method": "Learned potentials made this structure. NEP89 quenched the two films, and PET-MAD relaxed them, and then, with every mass set to 25 u, melted the middle of the stack at 5000 K, held it at 3200 K for 4.5 ps, cooled it to 1400 K in 9 ps and then to 100 K, and relaxed it. r²SCAN in our DFT code at 500 eV (PAW, Γ point, dipole correction) then relaxed it for up to 12 steps, towards 0.12 eV/Å. Atoms tagged 0 stayed where the potentials put them, and those tagged 2 moved as one body. The undoped stacks' and crystalline oxides' values were calculated beforehand in our DFT code, with the same PAW files. A threshold shift is the vacuum step of a blank, which is the same stack with a layer of HfO₂, less this stack's. The learned potential is poor for open 4f shells, so it melted Y in place of Sm, and only the DFT relaxation tells the two apart. There Sm is trivalent, with its 4f electrons held in the core, so their levels are left out of the gap.", "check_against_measurements": "This method missed its check: for six elements, differences between mean shifts were 0.32 V off, where 0.25 was allowed and predicting no change gives 0.44. That supports a large change's direction, and not its size. The other quantities are unchecked. No measured shift was compared for Sm. No measured shift was compared for Zr.", "limits": "There is no silicon channel, gate metal or fixed charge, and the layer was put at the interface by hand. The potentials have no explicit long-range electrostatics. PET-MAD's energies favour large dipoles more than r²SCAN's do, so it probably exaggerates differences between layers. The slab's free faces can set its gap. The melt's height is fixed by an assumed volume for each oxide, which the added thickness mostly repeats.", "note": "This is one small glass. Its step scatters from glass to glass by 0.6 to 1.2 V, depending on the layer, so only the mean of many is a prediction. A state's shares are as our DFT code divides it among the atoms, and another division would give other shares.", "caution": "Some of these results are doubtful; see the notes after them.", "zero_of_the_shifts": "The blank only adds HfO₂ to HfO₂, which should shift nothing, yet its vacuum step lies 0.26 ± 0.05 V from that of the stack with no layer, for an unknown cause. So the zero of these shifts is unsure by about that much, and those from the blank were mostly more negative than the measured ones.", "threshold_shift_of_all_cells_V": {"mean": -0.406, "standard_error": 0.067, "cells": 128, "mean_from_the_stack_with_no_layer": -0.142}, "r2SCAN": {"vacuum_step_hafnia_less_silica_eV": -1.071, "slab_gap_eV": 4.205, "highest_filled_state_shares": {"Si": 0.0, "O": 0.95, "Hf": 0.05, "Sm": 0.0, "Zr": 0.0}, "lowest_empty_state_shares": {"Si": 0.02, "O": 0.43, "Hf": 0.46, "Sm": 0.1, "Zr": 0.0}, "threshold_shift_V": -0.782, "largest_force_left_eV_per_angstrom": 0.058, "dopants": {"Sm": {"effective_coordination_number": 6.01, "oxygen_bond_angstrom": 2.359, "share_of_its_oxygens_on_Si": 0.4, "share_of_its_oxygens_on_Hf": 0.73}, "Zr": {"effective_coordination_number": 4.85, "oxygen_bond_angstrom": 2.045, "share_of_its_oxygens_on_Si": 0.4, "share_of_its_oxygens_on_Hf": 0.5}}, "Si_O_Si_bridges": 40, "oxygens_on_one_Si": 16, "O_O_bonds": 0}, "structure_from_the_learned_potentials": {"cell_angstrom": [10.5, 10.5, 29.0], "elements": "Si Si Si O O O O O Si O O O O O O O O O Si O Si O O O Si O O O O O Si O Si O O Si Si O Si Si Si O O O Si O O O Si O O Si O Si Si O O O O O O O O Si O O O Si Si O Si Si Hf O O Hf Hf O Hf O O O O O O Hf O Hf O Hf Hf O O Hf Hf O O O O Hf O O Hf O O O O Hf Hf Hf O Hf O O O O O Hf O O O O O Hf O Hf Hf O Hf O O O Hf O Hf O O O O O Hf O O O O O Sm Sm Sm Zr O O O O Sm O Sm O Sm Zr O O O O O", "tags": "101000110010010110110100101010110101100011110110011011010001100101011000122122212221121222221212122211121121112211112121112121221111222221211121111111111111111111111", "positions_angstrom": [[4.46, 7.102, 11.003], [5.356, 6.507, 5.748], [5.188, 2.489, 8.9], [4.18, 5.397, 5.587], [1.628, 4.806, 5.516], [1.114, 8.47, 7.682], [5.064, 4.666, 13.889], [9.122, 6.524, 12.005], [8.049, 5.33, 5.96], [6.78, 2.412, 8.413], [2.728, 3.395, 11.606], [6.089, 2.103, 5.896], [2.906, 4.525, 7.811], [7.167, 6.329, 14.102], [0.042, 10.028, 5.884], [8.76, 3.808, 11.732], [5.614, 6.516, 11.987], [6.75, 5.894, 5.155], [3.739, 5.344, 8.906], [7.744, 0.919, 15.532], [1.043, 8.726, 6.09], [5.335, 7.816, 9.778], [2.514, 9.02, 5.531], [9.442, 9.755, 8.216], [0.637, 1.005, 9.432], [4.476, 9.098, 7.434], [3.442, 8.111, 11.68], [7.927, 3.803, 6.468], [2.798, 0.902, 12.283], [8.487, 1.21, 6.665], [9.376, 5.204, 11.133], [0.7, 9.856, 9.868], [0.017, 8.71, 8.84], [0.507, 4.898, 11.004], [3.513, 2.834, 5.874], [3.492, 7.13, 15.308], [3.108, 1.894, 11.033], [0.571, 7.324, 5.43], [4.574, 1.642, 6.248], [4.758, 7.742, 8.268], [5.155, 3.369, 14.863], [10.008, 1.73, 10.38], [4.622, 1.956, 10.369], [3.673, 2.989, 15.594], [0.358, 5.767, 5.869], [2.091, 1.59, 9.796], [8.952, 2.57, 17.569], [5.62, 6.753, 7.331], [9.351, 6.058, 8.394], [3.695, 5.724, 10.48], [8.844, 5.127, 9.591], [4.083, 9.208, 5.854], [4.938, 4.13, 8.914], [1.373, 4.121, 12.105], [9.804, 0.37, 7.088], [9.796, 7.377, 9.284], [4.896, 7.964, 5.129], [0.142, 5.61, 7.489], [4.504, 1.344, 7.852], [8.553, 1.38, 12.616], [1.627, 4.965, 13.427], [0.369, 1.413, 7.792], [4.37, 0.25, 5.43], [5.686, 6.13, 13.534], [9.456, 5.36, 5.133], [0.28, 1.385, 15.754], [3.315, 7.041, 8.435], [10.328, 1.767, 17.304], [9.502, 2.365, 11.8], [8.207, 6.273, 7.28], [3.06, 4.377, 6.188], [7.349, 2.369, 6.877], [8.251, 10.147, 19.693], [10.076, 4.972, 23.815], [6.579, 7.779, 23.87], [7.281, 9.353, 16.08], [1.329, 8.93, 23.439], [10.078, 10.222, 23.816], [8.326, 3.679, 23.444], [3.035, 5.769, 16.127], [1.328, 7.46, 22.049], [1.326, 4.936, 21.857], [3.076, 4.972, 23.81], [9.96, 3.43, 20.025], [3.092, 6.046, 20.263], [3.078, 1.096, 22.34], [8.679, 5.616, 18.058], [8.33, 8.929, 23.444], [6.574, 2.529, 23.871], [6.577, 1.093, 22.346], [1.327, 3.68, 23.438], [8.325, 2.208, 22.057], [6.792, 7.511, 16.864], [3.078, 6.346, 22.34], [6.344, 7.601, 18.847], [4.836, 10.185, 21.858], [6.688, 1.069, 20.118], [3.078, 7.782, 23.866], [4.833, 4.936, 21.859], [4.828, 3.68, 23.441], [2.16, 7.497, 14.448], [6.672, 6.092, 20.211], [1.253, 10.347, 19.486], [8.328, 7.459, 22.054], [9.071, 8.598, 15.681], [8.615, 8.256, 18.96], [8.327, 4.933, 21.86], [0.972, 5.863, 15.152], [10.138, 7.082, 18.518], [3.854, 10.256, 16.467], [4.83, 7.46, 22.052], [10.075, 1.094, 22.343], [1.172, 2.505, 18.019], [1.343, 5.344, 18.217], [1.025, 8.365, 19.406], [4.77, 0.962, 17.85], [8.327, 10.184, 21.861], [8.345, 4.533, 19.741], [6.577, 4.97, 23.818], [4.875, 6.148, 18.313], [4.565, 8.744, 18.773], [3.258, 3.684, 19.085], [1.326, 10.185, 21.856], [1.192, 4.304, 19.907], [10.081, 7.781, 23.867], [4.823, 4.819, 19.738], [4.831, 8.93, 23.441], [1.325, 2.209, 22.049], [2.498, 3.902, 17.153], [7.276, 10.287, 17.866], [2.2, 10.004, 17.67], [0.768, 7.384, 16.822], [6.579, 6.343, 22.344], [4.828, 2.21, 22.051], [10.077, 6.345, 22.342], [6.578, 10.22, 23.819], [3.079, 10.222, 23.809], [10.018, 0.596, 20.291], [3.076, 2.532, 23.864], [3.058, 0.63, 20.19], [4.966, 10.474, 19.692], [10.171, 5.959, 20.212], [10.078, 2.531, 23.868], [3.696, 8.23, 16.441], [5.556, 2.111, 13.947], [4.759, 7.16, 14.366], [1.805, 2.11, 14.393], [2.194, 9.281, 12.875], [6.832, 2.017, 17.536], [7.036, 0.742, 13.78], [6.258, 3.716, 16.034], [0.11, 8.924, 13.516], [10.215, 0.199, 17.891], [5.5, 10.056, 15.348], [7.676, 5.583, 16.083], [7.471, 9.238, 13.741], [0.544, 9.549, 15.977], [9.559, 6.096, 14.893], [2.848, 7.345, 18.364], [8.95, 7.8, 13.645], [6.561, 3.705, 19.145], [1.073, 3.943, 15.761], [0.434, 2.768, 12.619], [2.491, 0.004, 14.916], [6.547, 9.062, 20.197]]}, "structure_after_r2SCAN": {"cell_angstrom": [10.5, 10.5, 29.0], "elements": "Si Si Si O O O O O Si O O O O O O O O O Si O Si O O O Si O O O O O Si O Si O O Si Si O Si Si Si O O O Si O O O Si O O Si O Si Si O O O O O O O O Si O O O Si Si O Si Si Hf O O Hf Hf O Hf O O O O O O Hf O Hf O Hf Hf O O Hf Hf O O O O Hf O O Hf O O O O Hf Hf Hf O Hf O O O O O Hf O O O O O Hf O Hf Hf O Hf O O O Hf O Hf O O O O O Hf O O O O O Sm Sm Sm Zr O O O O Sm O Sm O Sm Zr O O O O O", "tags": "101000110010010110110100101010110101100011110110011011010001100101011000122122212221121222221212122211121121112211112121112121221111222221211121111111111111111111111", "positions_angstrom": [[4.828, 6.902, 11.009], [5.356, 6.507, 5.748], [5.214, 2.479, 8.881], [4.18, 5.397, 5.587], [1.628, 4.806, 5.516], [1.114, 8.47, 7.682], [5.536, 4.288, 13.792], [9.352, 6.367, 11.899], [8.049, 5.33, 5.96], [6.78, 2.412, 8.413], [2.904, 3.303, 11.49], [6.089, 2.103, 5.896], [2.906, 4.525, 7.811], [7.582, 5.983, 14.032], [0.042, 10.028, 5.884], [8.928, 3.675, 11.733], [6.003, 6.141, 11.848], [6.75, 5.894, 5.155], [3.771, 5.337, 8.888], [8.292, 0.508, 15.547], [1.043, 8.726, 6.09], [5.489, 7.7, 9.715], [2.514, 9.02, 5.531], [9.442, 9.755, 8.216], [0.735, 0.967, 9.398], [4.476, 9.098, 7.434], [4.012, 7.959, 11.846], [7.927, 3.803, 6.468], [2.982, 0.817, 12.22], [8.487, 1.21, 6.665], [9.545, 5.03, 11.059], [0.746, 9.824, 9.843], [0.017, 8.71, 8.84], [0.672, 4.736, 10.906], [3.513, 2.834, 5.874], [4.017, 6.864, 15.289], [3.246, 1.797, 10.956], [0.571, 7.324, 5.43], [4.574, 1.642, 6.248], [4.758, 7.742, 8.268], [5.642, 2.993, 14.77], [10.171, 1.704, 10.379], [4.757, 1.882, 10.337], [4.185, 2.677, 15.548], [0.358, 5.767, 5.869], [2.227, 1.475, 9.726], [9.539, 2.226, 17.685], [5.62, 6.753, 7.331], [9.351, 6.058, 8.394], [3.829, 5.7, 10.465], [8.944, 5.029, 9.548], [4.083, 9.208, 5.854], [4.947, 4.106, 8.869], [1.578, 4.037, 12.032], [9.804, 0.37, 7.088], [9.776, 7.381, 9.272], [4.896, 7.964, 5.129], [0.142, 5.61, 7.489], [4.504, 1.344, 7.852], [8.911, 1.2, 12.676], [1.958, 4.942, 13.278], [0.369, 1.413, 7.792], [4.37, 0.25, 5.43], [6.122, 5.765, 13.415], [9.456, 5.36, 5.133], [0.715, 1.081, 15.753], [3.315, 7.041, 8.435], [10.908, 1.424, 17.339], [9.732, 2.268, 11.839], [8.207, 6.273, 7.28], [3.06, 4.377, 6.188], [7.349, 2.369, 6.877], [8.885, 9.613, 19.738], [10.755, 4.339, 23.862], [7.258, 7.146, 23.917], [7.733, 8.922, 16.099], [2.009, 8.297, 23.486], [10.757, 9.589, 23.863], [9.006, 3.047, 23.491], [3.578, 5.509, 16.125], [2.007, 6.827, 22.096], [2.005, 4.303, 21.904], [3.756, 4.34, 23.858], [10.691, 2.872, 20.056], [3.753, 5.442, 20.304], [3.757, 0.464, 22.388], [9.242, 5.14, 18.12], [9.009, 8.296, 23.491], [7.254, 1.897, 23.918], [7.256, 0.46, 22.393], [2.006, 3.047, 23.486], [9.004, 1.576, 22.104], [7.339, 7.078, 16.88], [3.758, 5.714, 22.388], [7.06, 7.029, 18.907], [5.515, 9.553, 21.905], [7.335, 0.492, 20.179], [3.758, 7.15, 23.913], [5.512, 4.304, 21.906], [5.507, 3.047, 23.488], [2.626, 7.346, 14.593], [7.337, 5.515, 20.267], [1.894, 9.798, 19.545], [9.008, 6.826, 22.102], [9.501, 8.225, 15.641], [9.252, 7.751, 18.96], [9.006, 4.3, 21.908], [1.434, 5.627, 15.119], [10.757, 6.539, 18.584], [4.353, 9.928, 16.444], [5.51, 6.828, 22.1], [10.755, 0.461, 22.39], [1.786, 2.186, 17.912], [1.957, 4.952, 18.262], [1.62, 7.839, 19.451], [5.334, 0.397, 17.929], [9.006, 9.551, 21.908], [9.039, 3.929, 19.752], [7.256, 4.337, 23.865], [5.586, 5.575, 18.315], [5.271, 8.136, 18.905], [3.914, 3.22, 18.964], [2.005, 9.553, 21.904], [1.885, 3.816, 19.92], [10.76, 7.149, 23.914], [5.486, 4.274, 19.757], [5.511, 8.297, 23.488], [2.005, 1.576, 22.097], [3.07, 3.601, 17.105], [7.902, 9.791, 17.892], [2.808, 9.441, 17.704], [1.181, 6.929, 16.819], [7.258, 5.711, 22.392], [5.508, 1.578, 22.098], [10.756, 5.712, 22.39], [7.257, 9.587, 23.867], [3.758, 9.59, 23.856], [10.673, 0.002, 20.347], [3.755, 1.9, 23.912], [3.71, 0.033, 20.236], [5.626, 9.881, 19.754], [10.817, 5.376, 20.258], [10.757, 1.899, 23.915], [4.436, 7.909, 16.419], [5.963, 1.718, 13.855], [5.158, 6.787, 14.209], [2.205, 1.895, 14.326], [2.566, 9.108, 12.855], [7.368, 1.546, 17.523], [7.476, 0.374, 13.833], [6.77, 3.27, 15.926], [0.497, 8.569, 13.468], [10.885, -0.131, 17.94], [6.019, 9.803, 15.349], [8.202, 5.132, 16.047], [7.869, 8.883, 13.713], [1.019, 9.16, 15.983], [10.03, 5.752, 14.779], [3.512, 6.878, 18.355], [9.333, 7.472, 13.606], [7.202, 3.155, 19.217], [1.617, 3.724, 15.702], [0.661, 2.719, 12.621], [2.99, -0.246, 14.92], [7.244, 8.493, 20.257]]}, "notes_on_the_results": {"known_limit": "Where our DFT code holds a lanthanide's 4f shell in the core, it uses pslibrary's PAW files with an added f projector. That projector was set by agreement with VASP, so a repeat in VASP isn't wholly independent. "}, "run_times": ["melt and quench of 2 cells with the learned potential PET-MAD, 64 runs (165 atoms): 2,221 to 6,675 s each on 4 vCPUs (AMD EPYC, Intel Xeon).", "r²SCAN relaxation in our DFT code, 128 runs (165 atoms): 161 to 1,222 s each on 16 vCPUs (AMD EPYC, Intel Xeon).", "HSE06 single point in our DFT code, 4 runs (165 atoms): 526 to 1,057 s each on 16 vCPUs (AMD EPYC, Intel Xeon)."]}